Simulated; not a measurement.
{"formula": "KAg5Cl6", "space_group": "C2/m", "property": "relaxed structure and formation energy", "method": {"name": "r²SCAN", "program": "dft", "known_error": "On oxides and halides in our tests, it missed measured formation enthalpies by 0.07 eV per atom and volumes by 1% on average. Its competing phases and elements may have used any of our builds. Put on one zero, their energies agreed within 0.13 meV per atom in nine of ten, but about one magnetic run in fifty ended in another state."}, "notes": ["The hull is built from a list of measured and predicted phases of these elements, in the same method. Most of those were relaxed by a learned potential and then loosely by DFT, which in a few left the potential's cell as it was.", "In our tests the cohesive energies of 22 transition metals missed by 0.4 eV per atom on average, and a compound carries its elements' errors in proportion.", "A label such as Ag1 counts that element's sites, in the structure's order.", "The formation energy is relative to bcc K, fcc Ag and Cl₂ molecules.", "Our list of phases has no other structure of this formula, so none was compared.", "r²SCAN puts Cu's and Ag's filled d levels too high, so such a compound's gap is typically 1 to 2 eV too narrow, and can close."], "structure": {"cell": {"a": 6.936, "b": 11.997, "c": 6.911, "beta": 109.2}, "sites": [["K", "2a", 0, 0, 0], ["Ag", "2d", 0, 0.5, 0.5], ["Ag", "4g", 0, 0.3317, 0], ["Ag", "4h", 0, 0.1614, 0.5], ["Cl", "4i", 0.2615, 0, 0.7275], ["Cl", "8j", 0.2278, 0.3212, 0.7455]], "relaxed_in": "r²SCAN", "before_relaxation": {"source": "a calculated one from the Alexandria database", "space_group": "C2/m", "cell": {"a": 7.057, "b": 12.128, "c": 7.017, "beta": 108.4}, "sites": [["K", "2a", 0, 0, 0], ["Ag", "2d", 0, 0.5, 0.5], ["Ag", "4g", 0, 0.3322, 0], ["Ag", "4h", 0, 0.1642, 0.5], ["Cl", "4i", 0.2448, 0, 0.7104], ["Cl", "8j", 0.2094, 0.3226, 0.752]]}}, "values": {"formation_energy_eV_per_atom": -0.896, "energy_above_hull_meV_per_atom": 12, "cohesive_energy_eV_per_atom": 2.81, "band_gap_eV": 2.0, "gap_is_direct": false, "least_direct_gap_eV": 2.02, "density_g_per_cm3": 4.84, "volume_Å3_per_atom": 22.63, "magnetic_order": "none", "dimensions_of_bonding": 3, "is_polar": false, "nearest_neighbours_Å": {"Ag–Cl": 2.63, "K–Cl": 3.01}, "neighbours": {"K": "6 Cl at 3.01 Å [KCl₆ octahedron]", "Ag1": "6 Cl (2 at 2.63 and 4 at 2.87 Å) [AgCl₆ octahedron, angles 83 to 97°]", "Ag2": "6 Cl (2 at 2.73, 2 at 2.80 and 2 at 2.88 Å) [AgCl₆ octahedron, angles 86 to 98°]", "Ag3": "6 Cl (2 at 2.70, 2 at 2.76 and 2 at 2.93 Å) [AgCl₆ octahedron, angles 87 to 98°]", "Cl1": "5 Ag (1 at 2.63, 2 at 2.76 and 2 at 2.88 Å) and 1 K at 3.01 Å", "Cl2": "5 Ag at 2.70 to 2.93 Å and 1 K at 3.01 Å"}, "shortest_distances_of_other_pairs_Å": {"Ag–Ag": 3.87, "K–Ag": 3.96}, "lowest_mixture_of_other_formulas": [{"formula": "AgCl", "space_group": "Fm-3m", "share_of_atoms": 0.833, "formation_energy_eV_per_atom": -0.642, "structure_is_from": "the Materials Project"}, {"formula": "KCl", "space_group": "Fm-3m", "share_of_atoms": 0.167, "formation_energy_eV_per_atom": -2.238, "structure_is_from": "the Materials Project"}], "energy_above_that_mixture_meV_per_atom": 12}, "notes_on_the_results": {"notes": ["DFT reaches this structure both by itself and after a learned potential has taken the relaxation's first steps. No distortion of lower symmetry was looked for, except any that an order of spins or orbitals brings, so the crystal may be unstable against one.", "Through their 6 Cl, Ag1 and Ag3 each share edges with 10 Ag, and corners with 4 Ag (Ag–Cl–Ag 171 to 172°). Through its 6 Cl, Ag2 shares edges with 9 Ag, and corners with 6 Ag (Ag–Cl–Ag 171 to 172°). That count leaves out K.", "The relaxed crystal is itself among the listed phases, one from Alexandria.", "No moments survive from a start with parallel spins.", "The band gap is indirect, from the zone-boundary point k = (0, 1, 0) to Γ. The least direct gap lies at Γ. Here k is in the reciprocal axes of the conventional cell."]}, "run_times": {"relaxation_and_ground_state": ["The learned potential PET-MAD, first guess at the structure, which DFT may not use (12 atoms): 10 s on 4 vCPUs (AMD EPYC).", "r²SCAN single point, 3 runs (12 atoms): from 26 s (36 k-points, spin-polarised) to 31 s (160 k-points) on 4 vCPUs (Intel Xeon), summing to 83 s.", "r²SCAN relaxation, 2 runs (12 atoms, 5 steps): 17 s (3×3×3 k-mesh) and 20 s (36 k-points) on 4 vCPUs (Intel Xeon).", "r²SCAN single point with band energies (12 atoms, 36 k-points, bands at 64 k-points): 6 s on 16 vCPUs (AMD EPYC).", "r²SCAN single point with band energies (12 atoms, 36 k-points, bands at 28 k-points): 23 s on 4 vCPUs (Intel Xeon).", "Together these used 12 vCPU-minutes."]}}